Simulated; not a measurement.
{"formula": "TaNb2O7F", "space_group": "Cmmm", "property": "electric field gradients and quadrupole couplings", "method": {"name": "r²SCAN", "program": "dft", "known_error": "In our tests on 74 crystals, 83 quadrupole couplings of various elements lay typically 10% from the measured ones, and within 25% four times in five, though small ones can be far off."}, "notes": ["The gradients are for atoms at rest. Vzz is the tensor's principal value of largest size. A coupling is the size of eQVzz/h, for the isotope's tabulated quadrupole moment Q (Stone, IAEA, INDC(NDS)-0833, 2021). A site's number counts its element's sites in the structure's order.", "Spin–orbit coupling is left out, which can move the gradients at and beside Ta. In our tests it moved some heavy elements' by next to nothing, and Bi's in Bi₂Se₃ by over half.", "The remaining notes are on the crystal's structure and ground state.", "The gap in r²SCAN is typically 20 to 30% too narrow, by our tests."], "caution": "Some of these results are doubtful; see the notes after them.", "values": {"sites": {"Ta": {"Vzz_1e21_V_per_m2": 46.3, "asymmetry": 0.65, "isotope": "181Ta", "quadrupole_coupling_size_MHz": 3547, "highest_NQR_line_MHz": 726}, "Nb": {"Vzz_1e21_V_per_m2": -15.7, "asymmetry": 0.83, "Vzz_axis": "along c (towards a neighbouring O)", "isotope": "93Nb", "quadrupole_coupling_size_MHz": 121, "highest_NQR_line_MHz": 19.0}, "O1": {"Vzz_1e21_V_per_m2": -1.43, "asymmetry": 0.72, "isotope": "17O", "quadrupole_coupling_size_MHz": 0.887, "highest_NQR_line_MHz": 0.246}, "O2": {"Vzz_1e21_V_per_m2": -0.63, "asymmetry": 0.42, "isotope": "17O", "quadrupole_coupling_size_MHz": 0.389, "highest_NQR_line_MHz": 0.113}, "O3": {"Vzz_1e21_V_per_m2": -4.41, "asymmetry": 0.59, "isotope": "17O", "quadrupole_coupling_size_MHz": 2.73, "highest_NQR_line_MHz": 0.773}, "F": {"Vzz_1e21_V_per_m2": 13.7, "asymmetry": 0.08}}}, "structure": {"cell": {"a": 6.454, "b": 10.718, "c": 3.841}, "sites": [["Ta", "2a", 0, 0, 0], ["Nb", "4i", 0, 0.3018, 0], ["O", "2d", 0, 0, 0.5], ["O", "4j", 0, 0.315, 0.5], ["O", "8p", 0.1911, 0.1461, 0], ["F", "2b", 0.5, 0, 0]], "relaxed_in": "r²SCAN", "starting_structure": "a calculated one, made by putting other elements into a structure from the Materials Project or the Crystallography Open Database and relaxing it with the learned potential PET-OMat"}, "ground_state": {"method": "r²SCAN", "program": "dft", "energy_above_hull_meV_per_atom": 9, "magnetic_order": "none"}, "notes_on_the_results": {"notes": ["By Löwdin's projections, Nb's d orbitals hold 2.91 electrons, and dxy + dx²−y² − (dxz + dyz)/2 − dz² is −0.14, with z along the axis of Vzz. These counts move charge from anions to cations, so they compare only between sites with like neighbours, and to about 0.03 electron. A positive imbalance makes Vzz more positive, but uneven p orbitals, which aren't counted, often outweigh it.", "Where the asymmetry is near 1, Vzz's sign and axis say little."]}, "run_times": {"this_property": ["r²SCAN single point with electric field gradients (11 atoms, 288 k-points): 12 s on 4 vCPUs (AMD EPYC).", "r²SCAN single point (11 atoms, 288 k-points): 12 s on 4 vCPUs (AMD EPYC).", "Together these used 96 vCPU-seconds."]}}